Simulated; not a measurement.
{"formula": "Cu2GeTe3", "space_group": "Imm2", "property": "lattice thermal conductivity", "of": {"temperature_K": 300}, "method": {"name": "the phonons' Boltzmann equation with three-phonon, four-phonon and isotope scattering but none by electrons, and wave-like tunnelling between branches, on forces from r²SCAN+rVV10", "program": "The DFT code, phono3py 4.13 and FourPhonon 1.3, with our own scripts for the force constants", "known_error": "In our test on six metals, against the lattice's part in published calculations that have the electrons' scattering, three came within 15% and three were about 2 to 4 times too high, and four carbides and nitrides that we checked for their high values were 4 to 9 times too high."}, "notes": ["The crystal is taken as perfectly ordered, and any mixing of its elements on one kind of site, as in a solid solution, would usually lower the conductivity, and greatly if their masses differ widely.", "The conductivity is a mean over directions, for the perfect lattice as it is at 0 K, whether or not that survives to this temperature.", "The force constants were fitted to the forces in 244 randomly displaced supercells, without the long-range forces of Born charges, which need a gap.", "The strongest bonds set the cubic forces' share, which says little of a loosely held atom.", "The carriers' medians are weighted by the heat that each mode carries, and that of the free path needn't be the product of the other two. These medians follow whichever modes still carry the heat, so more scattering can raise them.", "Branches are counted from the lowest at each wavevector.", "The phonons' mesh has 2,210 wavevectors, and a listed mode's share of the heat is that of all its equivalent wavevectors together. The modes nearest Γ also stand for the longer waves that the mesh misses, so their shares, and those of the lowest frequencies, depend on the mesh.", "Tunnelling between branches is in the conductivity, and is left out of the shares of the heat and of the medians. Tunnelling isn't calculated again for any figure in grains, with one isotope or without four-phonon scattering.", "The grains' walls are taken to scatter every phonon.", "The heat capacity and the diffusivity too are the vibrations' alone.", "The supercells' electrons are smeared by 0.2 eV, which weakens any anomaly that comes from the Fermi surface.", "Wavevectors q are in the reciprocal axes of the conventional cell.", "The values leave out spin–orbit coupling.", "The remaining notes are on the crystal's structure and ground state.", "r²SCAN+rVV10 puts Cu's and Ag's filled d levels too high, so such a compound's gap is typically 0.6 to 1.1 eV too narrow, and can close."], "values": {"conductivity_W_per_m_K": 9.8, "conductivity_by_axis_W_per_m_K": {"a": 9.8, "b": 10, "c": 9.4}, "isotopically_pure_conductivity_W_per_m_K": 10, "conductivity_in_100_nm_grains_W_per_m_K": 4.8, "lattice_thermal_diffusivity_mm2_per_s": 6.5, "isochoric_heat_capacity_MJ_per_m3_K": 1.51, "heat_carriers": {"median_free_path_nm": 110, "median_speed_km_per_s": 2.0, "median_lifetime_ps": 54, "percent_of_heat_capacity_that_carries_half_the_heat": 1.3}, "frequency_below_which_heat_is_carried_cm-1": {"50%": 37, "90%": 77}, "percent_of_heat_by_frequency_cm-1": {"0 to 20": 21, "20 to 30": 19, "30 to 40": 17, "40 to 50": 13, "50 to 60": 9, "60 to 70": 7, "70 to 80": 6, "80 to 90": 3, "90 to 100": 2, "over 100": 3}, "percent_of_heat_by_branch": {"1": 26, "2": 24, "3": 24, "4": 6, "5": 5, "6": 4, "7 to 18": 11}, "modes_that_carry_the_most_heat": [{"branch": 3, "at": "q = (0, 1/5, 0)", "equivalent_wavevectors": 2, "frequency_cm-1": 21, "speed_km_per_s": 3.9, "lifetime_ps": 270, "percent_of_heat": 2.2}, {"branch": 3, "at": "q = (1/17, 1/5, 0)", "equivalent_wavevectors": 4, "frequency_cm-1": 26, "speed_km_per_s": 3.7, "lifetime_ps": 200, "percent_of_heat": 2.2}, {"branch": 3, "at": "q = (0, 0, 1/13)", "equivalent_wavevectors": 2, "frequency_cm-1": 15, "speed_km_per_s": 3.5, "lifetime_ps": 380, "percent_of_heat": 1.9}, {"branch": 3, "at": "q = (1/17, 0, 1/13)", "equivalent_wavevectors": 4, "frequency_cm-1": 26, "speed_km_per_s": 4.0, "lifetime_ps": 160, "percent_of_heat": 1.9}, {"branch": 3, "at": "q = (1/17, 1/5, 1/13)", "equivalent_wavevectors": 8, "frequency_cm-1": 32, "speed_km_per_s": 3.7, "lifetime_ps": 94, "percent_of_heat": 1.9}, {"branch": 3, "at": "q = (0, 1/5, 1/13)", "equivalent_wavevectors": 4, "frequency_cm-1": 28, "speed_km_per_s": 4.0, "lifetime_ps": 140, "percent_of_heat": 1.8}, {"branch": 3, "at": "q = (1/17, 0, 0)", "equivalent_wavevectors": 2, "frequency_cm-1": 17, "speed_km_per_s": 3.7, "lifetime_ps": 270, "percent_of_heat": 1.6}, {"branch": 1, "at": "q = (1/17, 1/5, 1/13)", "equivalent_wavevectors": 8, "frequency_cm-1": 14, "speed_km_per_s": 2.0, "lifetime_ps": 240, "percent_of_heat": 1.4}], "heat_capacity_weighted_anharmonic_linewidth_percent_of_frequency": 1.2, "cubic_forces_at_classical_thermal_displacements_percent_of_harmonic": 22, "four_phonon_percent_of_heat_carrying_phonons_scattering": 15, "tunnelling_percent_of_conductivity": 1}, "measured": ["Measured on Cu2GeTe3 (phase not stated): thermal conductivity 13 W/(m K) (sample with excess Te).", "Measured on Cu2GeTe3 (phase not stated): thermal conductivity 13 W/(m K) (polycrystal, 298 K).", "Measured on Cu2GeTe3 (phase not stated): thermal conductivity 0.13 W/(cm K) (300 K, with excess Ge)."], "structure": {"cell": {"a": 4.272, "b": 12.591, "c": 5.883}, "sites": [["Cu", "4d", 0, 0.3326, 0], ["Ge", "2a", 0, 0, 0.0245], ["Te", "2b", 0, 0.5, 0.2434], ["Te", "4d", 0, 0.1729, 0.2673]], "relaxed_in": "r²SCAN+rVV10", "starting_structure": "a calculated one from the Materials Project"}, "ground_state": {"method": "r²SCAN+rVV10", "program": "dft", "energy_above_hull_meV_per_atom": 15, "magnetic_order": "none"}, "notes_on_the_results": {"notes": ["In r²SCAN+rVV10 the crystal has no gap, or one of under 0.1 eV. Heat that electrons carry, which is most of a good metal's, is left out, and so is their scattering of phonons. In our test, InAs, InSb and black phosphorus, whose calculated gaps are under 0.1 eV, came within 13% of their measured conductivities. Cu, TiC and θ-TaN came within 15% of the lattice's part in published calculations that have that scattering, but W was 4 times as high. Al was about 2 to 3.5 times as high as published even without it. TiN, HfN, TaC and NbC, which were checked for their high values, were 4 to 9 times as high as published lattice parts.", "The conductivity would be 19% higher without four-phonon scattering, and 2% lower in the relaxation-time approximation.", "Our own correction for the longest sound waves, which phono3py's mesh samples poorly, gives 10% of the conductivity.", "A separate calculation of its harmonic spectrum, by frozen waves, found no imaginary mode at its own wavevectors."]}, "run_times": {"this_property": ["Drawing of randomly displaced supercells: 1 s on 4 vCPUs (Intel Xeon).", "r²SCAN+rVV10 single point, 248 runs: from 9 s (18 atoms, 45 k-points) to 49 s (30 atoms, 60 k-points) on 16 vCPUs, summing to 83 min.", "phono3py and FourPhonon, phonon Boltzmann transport with three-phonon scattering and randomly sampled four-phonon processes, after a fit of force constants to given forces (6 atoms, 2,210 three-phonon q-points): 5.1 min on 16 vCPUs (Intel Xeon).", "Together these used 23 vCPU-hours."]}}